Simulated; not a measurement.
{"formula": "YAuO2", "space_group": "R-3m", "property": "Seebeck coefficient against doping and temperature", "of": {"carriers": "electrons"}, "method": {"name": "Boltzmann equation at a constant relaxation time, on HSE06's bands with spin–orbit coupling, as our own script fitted them to its levels and r²SCAN's", "program": "The DFT code and BoltzTraP2 26.3.1", "known_error": "In our only tests with gaps over 1 eV in r²SCAN, on three oxides and TiCoSb, whose gaps reach 2.2 eV, it fell short of all 14 measured coefficients, typically by a third."}, "notes": ["BoltzTraP2 interpolated the bands from 472 k-points that symmetry leaves distinct, and misses further points near the edges by about 1 meV.", "Each mass is that of one parabolic band with as many electrons and the same conductivity or Seebeck coefficient.", "The values without an axis are for grains of all orientations side by side.", "While one sign of carrier conducts, the coefficient depends on how the relaxation time changes with energy, and not on its length. The second set of values has scattering in proportion to the density of states, which in doped crystals missed measurements by more, nearly always falling short, and sometimes had the wrong sign.", "The highest power factor is sought among the dopings of 10¹⁷ to 10²¹ per cm³ that give the coefficient the carriers' own sign, and leave the Fermi level within 0.5 eV of the gap.", "Doping only moves the Fermi level in the static crystal's bands, which is crude at 10²¹ per cm³. Phonon drag and polarons are left out, and whether the crystal can be so doped or so heated isn't calculated.", "The remaining notes are on the crystal's structure and ground state.", "In our tests on compounds of Rh, Ir, Pd, Pt or Au with oxygen or a halogen, the gap in r²SCAN was typically 30 to 50% narrower than HSE06's, which may itself be too wide.", "With spin–orbit coupling a gap in r²SCAN is usually too narrow, so it needn't be nearer the real one than the gap without."], "values": {"net_doping_per_cm3": [1e+18, 1e+19, 1e+20, 1e+21], "seebeck_coefficient_microvolt_per_K": {"300 K": [-498, -303, -127, -32], "600 K": [-589, -391, -202, -64], "900 K": [-642, -445, -251, -93]}, "seebeck_coefficient_with_scattering_by_density_of_states_microvolt_per_K": {"300 K": [-448, -255, -91, -12], "600 K": [-537, -340, -155, -26], "900 K": [-588, -390, -198, -42]}, "seebeck_coefficient_by_axis_microvolt_per_K": {"a": {"300 K": [-498, -302, -127, -32], "600 K": [-588, -391, -201, -64], "900 K": [-642, -444, -251, -93]}, "c": {"300 K": [-500, -304, -128, -32], "600 K": [-591, -393, -204, -63], "900 K": [-644, -446, -252, -90]}}, "conductivity_over_relaxation_time_1e18_per_ohm_m_s": {"300 K": [0.071, 0.71, 6.9, 56], "600 K": [0.067, 0.67, 6.6, 55], "900 K": [0.063, 0.63, 6.2, 52]}, "conductivity_over_relaxation_time_by_axis_1e18_per_ohm_m_s": {"a": {"300 K": [0.092, 0.91, 8.9, 72], "600 K": [0.086, 0.86, 8.4, 70], "900 K": [0.081, 0.81, 7.9, 67]}, "c": {"300 K": [0.031, 0.31, 3.0, 26], "600 K": [0.03, 0.3, 2.9, 25], "900 K": [0.028, 0.28, 2.8, 23]}}, "fermi_level_above_the_conduction_band_bottom_eV": {"300 K": [-0.09, -0.02, 0.06, 0.31], "600 K": [-0.23, -0.11, 0.03, 0.3], "900 K": [-0.39, -0.21, -0.02, 0.28]}, "conductivity_mass_in_electron_masses": {"300 K": [0.39, 0.4, 0.41, 0.5], "600 K": [0.42, 0.42, 0.43, 0.52], "900 K": [0.45, 0.45, 0.45, 0.54]}, "seebeck_mass_in_electron_masses": {"300 K": [1.0, 1.0, 1.0, 1.1], "600 K": [1.0, 1.0, 1.1, 1.1], "900 K": [1.1, 1.1, 1.1, 1.1]}, "highest_power_factor_over_relaxation_time_1e10_W_per_m_K2_s": {"300 K": 11, "600 K": 29, "900 K": 51}, "doping_at_that_power_factor_per_cm3": {"300 K": 9e+19, "600 K": 2e+20, "900 K": 4e+20}, "seebeck_coefficient_at_that_power_factor_microvolt_per_K": {"300 K": -137, "600 K": -141, "900 K": -145}, "gap_of_these_bands_eV": 3.33}, "structure": {"cell": {"a": 3.556, "c": 18.08}, "sites": [["Y", "3a", 0, 0, 0], ["Au", "3b", 0, 0, 0.5], ["O", "6c", 0, 0, 0.3883]], "relaxed_in": "r²SCAN", "starting_structure": "a calculated one from the Alexandria database"}, "ground_state": {"method": "r²SCAN", "program": "dft", "energy_above_hull_meV_per_atom": 60, "magnetic_order": "none"}, "notes_on_the_results": {"notes": ["The bands are r²SCAN's, corrected by a fit to HSE06's own levels at 60 k-points. Near the edges the fit misses a point that is left out of it by about 2 meV, on average.", "The bands have a gap of 3.33 eV, against a gap of 2.72 eV in r²SCAN with spin–orbit coupling.", "Within 0.3 eV of their bottom, the conduction bands have minima at the zone-boundary point k = (0.5, 0, 0.5) (3 valleys). Here k is in the reciprocal axes of the conventional cell. Valleys with a barrier of under 15 meV between them count as one."]}, "run_times": {"this_property": ["r²SCAN+SOC single point with band energies, 4 runs (4 atoms, 196 k-points): from 7 s (bands at 31 k-points) to 15 s (bands at 66 k-points) on 4 vCPUs (Intel Xeon), summing to 42 s.", "r²SCAN+SOC single point with band energies, 2 runs (4 atoms, 196 k-points): 15 s (bands at 189 k-points) and 16 s (bands at 259 k-points) on 16 vCPUs (Intel Xeon).", "Gaussian-process model of a hybrid's correction to the bands, 3 runs: 1 s each on 4 vCPUs (Intel Xeon), summing to 3 s.", "HSE06+SOC single point with band energies, 2 runs (4 atoms, 81 k-points, light settings): 35 s (bands at 28 k-points) and 59 s (bands at 20 k-points) on 16 vCPUs (Intel Xeon).", "BoltzTraP2, band interpolation and Boltzmann transport (4 atoms, 3 bands, 472 irreducible k-points): 6 s on 4 vCPUs (Intel Xeon).", "BoltzTraP2, band interpolation and search for valleys (4 atoms, 3 bands, 472 irreducible k-points): 4 s on 4 vCPUs (Intel Xeon).", "Together these used 37 vCPU-minutes."]}}